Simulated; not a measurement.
{"property": "capture of carriers at a defect's level", "host": "Hf₀.₅Zr₀.₅O₂ in hafnia's polar orthorhombic form, with Hf and Zr in alternate (001) planes", "formula": "HfZrO4", "space_group": "Pc", "defect": "Ta on a site of Hf", "symbol": "Ta_Hf", "level": "(-1/-2)", "series": ["Capture at the levels of Ta_Hf in Hf₀.₅Zr₀.₅O₂ in hafnia's polar orthorhombic form, with Hf and Zr in alternate (001) planes", "Capture at the (-1/-2) level of Ta_Hf in Hf₀.₅Zr₀.₅O₂ in hafnia's polar orthorhombic form, with Hf and Zr in alternate (001) planes, alone and with a neighbouring defect", "Capture at the (-1/-2) level of defects on a site of Hf in Hf₀.₅Zr₀.₅O₂ in hafnia's polar orthorhombic form, with Hf and Zr in alternate (001) planes", "Capture at the (-1/-2) level of Ta on a cation's site, in several hosts"], "method": "Every value is calculated by DFT, and not measured, in our plane-wave PAW DFT code. Each is under its method's name: the screened hybrid HSE06; DD-r²SCAN, which is r²SCAN with a share of 1/ε∞ = 0.205 of unscreened exact exchange; the middle-range hybrid HISS; or plain r²SCAN, whose gap is too narrow. The cell has 144 sites, on r²SCAN's lattice, with one mean-value k-point and smooth cutoffs centred on 510 eV (HSE06 and HISS) and 540 eV (DD-r²SCAN and r²SCAN). Each charge's start came from a search of many sites, shapes and spins in r²SCAN and HSE06, on an earlier build. HSE06 relaxed those starts. To find two states that a downhill path joins, one charge's structure is then given the other charge and relaxed. Each method relaxed both states at those spins, and followed each along the line through the minima, with closed shells kept unpolarised. Lower electronic states were searched for at both minima's structures, and not at the other points. The points take a looser SCF tolerance than the default, which moved a test's energy by under 0.2 meV. Where the carrier leaves its orbital on the defect, the difference of the two curves is extended as a straight line. Levels have Kumagai and Oba's correction (Phys. Rev. B 89, 195205), and count from that method's own band edges. The ions beyond the cell are added, as a second vibration that a point charge displaces, to the relaxation energies, Huang–Rhys factors, light, barriers and cross-sections. Cross-sections follow Alkauskas, Yan and Van de Walle (Phys. Rev. B 90, 075202), on each method's anharmonic curves. All take HSE06's electron–phonon coupling with the bands within 26 meV of the edge, uncorrected for the cell's charge, and a point charge's Sommerfeld factor at HSE06's harmonic mean mass. That analysis is by our own code. There is no spin–orbit coupling, dispersion term, vibrational entropy or narrowing of the gap by vibrations.", "lab_check": {"result": "This kind missed most of the marks that were set before it was compared with measurements. Only its levels passed. The figures are HSE06's, mostly for Si, Ge and GaN, and no gate oxide or silicon nitride was checked.", "levels": "Passed in HSE06 and DD-r²SCAN, and missed in the other two. 55 of 57 were found, and missed by 0.13 eV on average (10% of the gap), and by up to 0.67. DD-r²SCAN's missed by 0.13, HISS's by 0.18 and r²SCAN's by 0.28. Differences within a host missed by 0.14 eV, which is 90% of their mean size, though those over 0.2 eV had the right sign in 93% of pairs. The only three in oxides (Ga₂O₃ and ZnO) were all about 0.4 eV too shallow (34 to 71% of their depth). HSE06's gaps of GaN and AlN are 8% too narrow, and the other hybrids' 5 to 16% too wide. Oxides' gaps may be further off.", "relaxation_energies": "Missed. 20 were too large by 0.17 eV on average (53% of the measured mean), as an offset and not a factor, and the other hybrids' were larger still. In GaN about 0.07 eV of that comes from how the measured ones are defined. Changes within a host were good to 28%, and those over 0.1 eV had the right sign in 96% of pairs. Ten phonon energies were 37% too low, largely as they leave out the ions beyond the cell.", "light": "Missed. All 16 energies were too low, by 0.45 eV on average (17%; DD-r²SCAN's missed by 12% and HISS's by 11%) and by up to 1.3 in ZnO, though changes over 0.2 eV within a host all had the right sign. Ten widths in GaN were within 11% on average, but their order was unreliable.", "cross_sections": "Missed badly. 30 of 44 got a value. The 16 that release under three times their relaxation energy were off by a median factor of 10, and by up to 10⁵. The other 14 were off by a median factor of about 6,000, and by up to 10¹⁰ or more, nearly all too low, as were all 7 at attractive centres.", "barriers": "Missed. The cross-sections' own had a value for only 11, which missed by 0.02 eV on average, or as much as their size. Of the 16 classical barriers on the curves, 8 were under 0.1 eV, and the rest were 0.12 to 2.3 eV. So a high barrier or a small cross-section here doesn't show that the real capture is slow."}, "known_error": "A random sample, of 69 levels of 25 defects, was repeated in HSE06 in a cell about twice as large, at one k-point. In gaps over 2 eV the levels moved by 0.3% of the gap on average, the relaxation energies by 1.5% of their mean and the barriers by 5% of theirs. In narrower gaps those were 1.3%, 7% and 27%, the last mostly in a few cases. Cross-sections typically moved under twofold, but at worst by over 10⁵ (in Ge). By the later, fuller set of those repeats, about one in nine distances between the minima, and one in seven Huang–Rhys factors, moved by 10% or more. Searching 26 crossings in all coordinates changed their barriers by about 20% of their mean, and lowered 5 by over 0.1 eV. In a small cell, VASP's HSE06 repeated 172 sums of the two relaxation energies to 0.3% of their mean in the wider gaps, and to 0.5% in the narrower. In one more it ended in another electronic state, and was 55% higher. A barrier that rests on an extended curve is rough. Searching 61 defects again, with three times the random moves, found a lower state at 7 of their 183 stable charges (4%).", "definitions": "Q is the mass-weighted distance along the straight line from the higher charge's minimum (x = 0) to the lower's (x = 1). A charge's relaxation energy is its energy at the other's structure above its own minimum. Its phonon energy is from the cell's curvature along Q about that minimum, and its Huang–Rhys factor counts the phonons in its relaxation. A barrier on the curves is the least classical energy at which the two states meet, with the carrier at its band's edge. Tunnelling or a crossing off the line can make a real activation energy far lower, and a repulsive centre's field adds to it. Marcus's is (released − λ)²/4λ, for the mean relaxation energy λ, where the two are within twofold. A capture is inverted if it releases more than the final charge's relaxation energy. Light's energies are vertical ones, between the level and that band's edge. They're given where they lie in the gap and both charges keep the carrier on the defect, and don't show that it glows. A width is at half height, for a Gaussian. It takes one vibration along the line for all those in the cell, and so is narrower than they would give wherever soft and stiff ones both take part. A cross-section is for direct capture by many phonons alone, into one final structure, and is the coefficient over √(3kT/m), with the density-of-states mass. It leaves out capture through excited or hydrogen-like states, other vibrations, Auger capture and light, so a real one can be far larger. The carrier is taken to be in its band, though many oxides trap holes by themselves. A host's atom between the sites, with an empty site beside it, has sometimes just swung aside by about 1 Å, with its bonds whole. A small v is a vacancy.", "notes_with_values_in_HSE06_unless_they_name_another_method": ["In this host HSE06 traps a hole with no defect, about 0.35 eV from its band's edge. So a defect binds one only by as much as its level is deeper than that.", "Some of these results are doubtful; see the notes after them."], "band_gap_eV": {"HSE06": 5.62, "DD-r²SCAN": 6.33, "HISS": 6.49, "r²SCAN": 4.47}, "level_above_valence_band_eV": {"HSE06": 5.24, "DD-r²SCAN": 5.75, "HISS": 6.14, "r²SCAN": 4.44}, "distance_between_the_minima_u½Å": {"HSE06": 8.43, "DD-r²SCAN": 8.38, "HISS": 8.1, "r²SCAN": 8.52}, "longest_move_of_an_atom_Å": {"HSE06": 0.53, "DD-r²SCAN": 0.53, "HISS": 0.53, "r²SCAN": 0.55}, "part_of_each_relaxation_energy_from_ions_beyond_the_cell_eV": 0.29, "states": [{"charge": -1, "net_spin_μB": 2, "structure_in_HSE06": "One Ta lies on a 7-fold site of Hf, with 7 O at 2.11 to 2.31 Å.", "relaxation_energy_eV": {"HSE06": 1.59, "DD-r²SCAN": 1.68, "HISS": 1.78, "r²SCAN": 1.53}, "phonon_energy_meV": {"HSE06": 22, "DD-r²SCAN": 22, "HISS": 23, "r²SCAN": 22}, "Huang_Rhys_factor": {"HSE06": 64.0, "DD-r²SCAN": 66.0, "HISS": 68.0, "r²SCAN": 61.0}}, {"charge": -2, "net_spin_μB": 1, "structure_in_HSE06": "One Ta lies 0.50 Å from a 7-fold site of Hf, with 6 O at 2.06 to 2.36 Å. Of the host's other atoms, these have drawn together: O–Zr from 3.23 to 2.51 Å.", "relaxation_is_a_rough_one_from_an_extended_curve_in": "HSE06, DD-r²SCAN, HISS and r²SCAN", "relaxation_energy_eV": {"HSE06": 1.67, "DD-r²SCAN": 1.02, "HISS": 1.01, "r²SCAN": 1.37}, "phonon_energy_meV": {"HSE06": 22, "DD-r²SCAN": 23, "HISS": 23, "r²SCAN": 21}, "Huang_Rhys_factor": {"HSE06": 66.0, "DD-r²SCAN": 36.0, "HISS": 35.0, "r²SCAN": 54.0}}], "electron_capture": {"reaction": "Ta_Hf(-1) + e⁻ → Ta_Hf(-2)", "centre": "repulsive", "energy_released_eV": {"HSE06": 0.37, "DD-r²SCAN": 0.58, "HISS": 0.35, "r²SCAN": 0.03}, "barrier_rests_on_an_extended_curve_in": "HSE06, DD-r²SCAN, HISS and r²SCAN", "barrier_on_the_curves_eV": {"HSE06": "0.3 to 0.5, by where the extension begins", "DD-r²SCAN": "0.1 to 0.3, by where the extension begins", "HISS": "0.3 to 0.4, by where the extension begins"}, "Marcus's_barrier_eV": {"HSE06": 0.24, "DD-r²SCAN": 0.11, "HISS": 0.19, "r²SCAN": 0.35}, "absorbed_light_that_frees_the_carrier_eV": {"HSE06": 1.96, "DD-r²SCAN": 2.26, "HISS": 2.13, "r²SCAN": 1.56}, "direct_multiphonon_cross_section_at_300_K_cm²": {"r²SCAN": 1.3e-24}, "in_HSE06": {"coupling_eV_per_u½Å": 0.028, "coupling_taken_at": "Ta_Hf(-2)", "Sommerfeld_factor_at_300_K": 0.015}}, "hole_capture": {"reaction": "Ta_Hf(-2) + h⁺ → Ta_Hf(-1)", "centre": "attractive", "energy_released_eV": {"HSE06": 5.24, "DD-r²SCAN": 5.75, "HISS": 6.14, "r²SCAN": 4.44}, "barrier_on_the_curves_eV": {"HSE06": "over 2.5", "DD-r²SCAN": "over 2.5", "HISS": "over 2.5", "r²SCAN": "over 2.5"}, "Marcus's_barrier_eV": {"HSE06": 2.0, "DD-r²SCAN": "over 2.5", "HISS": "over 2.5", "r²SCAN": 1.54}, "emitted_light_eV": {"HSE06": 3.65, "DD-r²SCAN": 4.07, "HISS": 4.37, "r²SCAN": 2.91}, "its_width_at_0_K_eV": {"HSE06": 0.46, "DD-r²SCAN": 0.46, "HISS": 0.47, "r²SCAN": 0.44}, "doubts_on_the_cross_section": "In HSE06 the capture releases over three times its relaxation energy, where one vibration gives far too little, and other routes usually take over. The coupling along the line is very weak, as it is where symmetry forbids it, so other vibrations, or a band just past the edge, may carry the capture. An attractive centre often captures much faster through its hydrogen-like states.", "direct_multiphonon_cross_section_at_300_K_cm²": {"HSE06": "under 1e-24", "DD-r²SCAN": "under 1e-24", "HISS": "under 1e-24", "r²SCAN": "under 1e-24"}, "in_HSE06": {"coupling_eV_per_u½Å": 0.0025, "coupling_taken_at": "Ta_Hf(-2)", "Sommerfeld_factor_at_300_K": 18.0}}, "agreement_between_methods": {"the_level_lies": {"in the gap's upper half": "HSE06, DD-r²SCAN, HISS and r²SCAN"}, "the_electron's_capture_is": {"not inverted": "HSE06, DD-r²SCAN, HISS and r²SCAN"}, "the_hole's_capture_is": {"inverted": "HSE06, DD-r²SCAN, HISS and r²SCAN"}, "range_of_λ_among_the_hybrids_as_percent_of_its_mean": 19}, "atoms_in_HSE06": {"orbital_that_takes_the_carrier": "By Löwdin's projections at x = 0.6 and one k-point, which can make like atoms differ, it has 30% on Zr1 (mostly d), 27% on Ta1 (mostly d) and 8% on Hf1 (mostly d), and 4% on the half of the atoms that is furthest from the defect.", "bonds_and_near_distances_that_change_most_Å_from_-1_to_-2": ["O7–Ta1 2.305 → 2.966", "O4–Zr2 3.126 → 2.505", "Hf1–O9 2.130 → 2.329", "O3–Ta1 2.162 → 2.359", "O8–Hf1 2.266 → 2.437", "Zr2–O10 2.162 → 2.255"], "columns": "atom | place at x = 0, in Å from the defect's middle | move to x = 1, in Å | moments at x = 0 and 1, in μB | Bader charges likewise", "nearest_atoms": ["Ta1 | 0.00 0.00 0.00 | 0.35 0.26 0.16 | 1.30 0.63 | 2.29 1.97", "O1 | 0.50 1.04 1.76 | -0.18 -0.13 0.36 | 0.02 0.03 | -1.36 -1.36", "O2 | -0.96 1.73 -0.74 | 0.05 -0.03 0.13 | 0.04 0.03 | -1.37 -1.37", "O3 | -1.48 -0.93 1.27 | 0.05 0.03 -0.08 | 0.04 0.01 | -1.38 -1.37", "O4 | 1.70 1.09 -0.80 | -0.20 0.24 -0.43 | 0.04 0.04 | -1.37 -1.38", "O5 | 1.08 -1.40 -1.26 | -0.05 0.20 0.01 | 0.05 0.02 | -1.40 -1.40", "O6 | 1.19 -1.38 1.29 | -0.04 -0.04 -0.01 | 0.04 0.02 | -1.38 -1.39", "O7 | -1.64 -0.98 -1.29 | -0.13 -0.11 -0.12 | 0.03 0.00 | -1.38 -1.34", "Zr1 | 2.23 0.04 2.51 | -0.01 0.01 -0.03 | 0.04 0.00 | 2.72 2.49", "Zr2 | -0.38 2.69 -2.51 | 0.10 -0.08 0.06 | 0.03 0.01 | 2.73 2.73", "Zr3 | -0.38 2.71 2.53 | -0.04 0.04 0.04 | 0.02 0.02 | 2.73 2.72", "Hf1 | 2.58 2.74 -0.02 | -0.08 -0.19 0.12 | 0.02 0.09 | 2.77 2.60", "O8 | 0.99 3.75 -1.28 | -0.05 0.08 0.01 | 0.00 0.00 | -1.39 -1.37", "O9 | 3.63 4.09 -1.28 | -0.02 -0.04 0.00 | 0.00 0.00 | -1.39 -1.40", "O10 | -1.41 4.08 -3.81 | 0.03 -0.03 0.01 | 0.00 0.00 | -1.39 -1.40", "Zr4 | 4.88 2.72 2.52 | 0.00 0.01 0.02 | 0.00 0.00 | 2.74 2.72"]}, "curves_in_HSE06": {"columns": "x | Q in u½Å | the cell's energy in eV above its own minimum, of Ta_Hf(-1) | of Ta_Hf(-2). Brackets mark a point that the curve leaves out, as one charge's electrons are changing their state there or before it, and a dash one that wasn't obtained.", "points": ["-0.65 | -5.49 | 2.633 | (3.102)", "-0.50 | -4.21 | 1.425 | (1.910)", "-0.34 | -2.90 | 0.620 | (1.116)", "-0.22 | -1.89 | 0.246 | (0.748)", "0.00 | 0.00 | 0.000 | (0.504)", "0.20 | 1.69 | 0.131 | (0.589)", "0.40 | 3.37 | 0.360 | (0.633)", "0.60 | 5.06 | 0.548 | 0.442", "0.80 | 6.75 | 0.814 | 0.142", "1.00 | 8.43 | 1.305 | 0.000", "1.21 | 10.20 | 2.179 | 0.210", "1.35 | 11.36 | 3.006 | 0.622", "1.51 | 12.70 | 4.251 | 1.421", "1.66 | 14.03 | 5.852 | 2.623"]}, "host_crystal": {"primitive_cell_Å": ["0.0000 5.0511 0.0000", "-0.0077 0.0000 5.0781", "5.2654 0.0000 -0.0080"], "supercell_matrix": [[-2, 1, -1], [1, -2, -1], [-1, -2, 1]], "nearest_image_Å": 12.5, "means_over_directions_in_r²SCAN": {"optical_permittivity": 4.88, "static_permittivity": 23.6, "mean_longitudinal_optical_phonon_meV": 83}, "masses_of_one_band_and_valley_in_HSE06": {"electron": {"density_of_states": 1.8, "harmonic_mean": 1.8}, "hole": {"density_of_states": 2.5, "harmonic_mean": 1.7}}}, "notes_on_the_results": {"notes_with_values_in_HSE06_unless_they_name_another_method": ["Ta_Hf(-2) is never the lowest charge (a negative U), by at least 0.09 eV: -1 and -3 are equal at 5.16 eV from the valence band's edge.", "In HSE06 the curves leave out one or more points at or between the minima, from where the energy or slope breaks from their trend, so barriers beyond that are less sure."]}, "run_times": ["HSE06 relaxation and search for lower electronic states in our DFT code, 3 runs (144 atoms): 29 to 42 s each on one H100.", "HSE06 in our DFT code: both charges' relaxations, the points of both curves, and the searches for lower electronic states (144 atoms): 314 s on one H100.", "HSE06 relaxation of the perfect supercell, and band edges in the primitive cell, in our DFT code (144 atoms): 24 s on one H200.", "HSE06 electron–phonon couplings with the band edges in our DFT code (144 atoms): 110 s on one H100.", "DD-r²SCAN in our DFT code: both charges' relaxations, the points of both curves, and the searches for lower electronic states (144 atoms): 464 s on one H100.", "DD-r²SCAN relaxation of the perfect supercell, and band edges in the primitive cell, in our DFT code (144 atoms): 24 s on one H200.", "HISS in our DFT code: both charges' relaxations, the points of both curves, and the searches for lower electronic states (144 atoms): 434 s on one H100.", "HISS relaxation of the perfect supercell, and band edges in the primitive cell, in our DFT code (144 atoms): 34 s on one H200.", "r²SCAN in our DFT code: both charges' relaxations, the points of both curves, and the searches for lower electronic states (144 atoms): 1,853 s on 32 vCPUs (AMD EPYC 9755).", "r²SCAN relaxation of the perfect supercell, and band edges in the primitive cell, in our DFT code (144 atoms): 17 s on 32 vCPUs (AMD EPYC)."]}